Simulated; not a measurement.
{"formula": "ZnSnAs2", "space_group": "I-42d", "property": "spin–orbit splittings at the band edges", "method": {"name": "r²SCAN with spin–orbit coupling", "program": "dft", "known_error": "In our tests on 11 semiconductors with no atom heavier than tellurium, r²SCAN's split-off energies were typically 5% under the measured ones (in Carrier and Wei, arXiv:cond-mat/0403409), while its gaps are usually too narrow, and its spin splittings have had only one test against measurement (Sakano et al., arXiv:1205.3005)."}, "notes": ["The bands, and so the gap, were made self-consistent with spin–orbit coupling, with no atom moved.", "The remaining notes are on the crystal's structure and ground state.", "The ground state's two gaps alone don't show whether spin–orbit coupling has inverted the bands."], "caution": "Some of these results are doubtful; see the notes after them.", "structure": {"cell": {"a": 5.84, "c": 11.715}, "sites": [["Zn", "4a", 0, 0, 0], ["Sn", "4b", 0, 0, 0.5], ["As", "8d", 0.2262, 0.25, 0.125]], "relaxed_in": "r²SCAN+rVV10", "starting_structure": "a measured one from the Crystallography Open Database"}, "values": {"r²SCAN_gap_without_the_coupling_eV": 0.39, "r²SCAN_gap_with_the_coupling_eV": 0.29, "valence_top_at": "Γ", "conduction_bottom_at": "Γ", "valence_split_off_energy_eV": 0.31, "valence_spin_splitting_meV": 0, "conduction_spin_splitting_meV": 0, "conduction_spin_splitting_coefficient_α_eV_Å": 0.18}, "measured": ["The measured band gap is 0.75 eV, at an unstated temperature, taken here to be of the form with space group I-42d (quoted by Ghosh et al., arXiv:2401.16805, 2024).", "A measured gap includes the effects of vibrations and of spin–orbit coupling, which usually narrow it, and an optical one is lower again by the exciton's binding. Where the gap is indirect, a value that isn't said to be direct or indirect may be the lowest direct gap.", "Measured: band gap 0.75 eV.", "Measured: band gap 0.7 eV (polycrystal, thermal gap from Arrhenius slope of high-temperature conductivity).", "Measured: band gap 0.7 eV."], "ground_state": {"method": "r²SCAN+rVV10", "program": "dft", "energy_above_hull_meV_per_atom": 0, "magnetic_order": "none"}, "notes_on_the_results": {"notes": ["In so narrow a gap the coupling may have inverted the bands, which this calculation doesn't check.", "r²SCAN's gap with the coupling, 0.29 eV, is well under HSE06's with spin–orbit coupling, 0.64, which can make the spin splittings many times too large.", "Without the coupling, the valence edge at Γ has three levels within 1.8 meV. With it, the second pair of levels there lies 1.2 meV lower than the first, and the third 312 meV lower. That fits one threefold level which the crystal field has split, with a split-off energy of 312 meV, though the levels' orbitals weren't examined.", "Without the coupling, the conduction edge isn't a threefold level that lies clear of the other bands, so it gets no split-off energy.", "Spins at the valence edge: the band's two branches lie within 1 meV of each other. At Γ the level is fourfold, or nearly, so no one Rashba coefficient describes it.", "Spins at the conduction edge: the band's two branches lie within 1 meV of each other. Near Γ they part by 2αk, with a linear coefficient α of 0.18 eV Å across [0 0 1] and next to nothing along it. The spins turn the opposite way to k as k goes round the point, in Dresselhaus's pattern. Their component along any one axis makes up at most 50% of their squared length, with each direction of k weighted by its splitting squared.", "The remaining notes are on the crystal's structure and ground state.", "In r²SCAN+rVV10, a gap as narrow as this crystal's is often half the real one, or less."]}, "run_times": {"this_property": ["r²SCAN single point, 2 runs (8 atoms): 10 s (75 k-points) and 15 s (200 k-points) on 4 vCPUs (Intel Xeon).", "r²SCAN single point with band energies, 3 runs (8 atoms, 147 k-points): from 10 s (bands at 3 k-points) to 28 s (bands at 70 k-points) on 4 vCPUs (Intel Xeon), summing to 50 s.", "r²SCAN+SOC single point with band energies (8 atoms, 75 k-points, with a search for the band edges): 54 s on 16 vCPUs (Intel Xeon).", "Together these used 19 vCPU-minutes."]}}